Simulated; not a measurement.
{"formula": "C4H16I4N2O2Pb", "space_group": "P2_1/c", "property": "band gap", "method": {"name": "HSE06, without phonons or spin–orbit coupling, but for the values that name the coupling", "program": "dft", "known_error": "In our tests on ten halides of Tl or Pb, HSE06 without spin–orbit coupling missed the measured gap by 0.3 eV on average, either way."}, "notes": ["The change that spin–orbit coupling makes to the gap is from HSE06 made self-consistent with it.", "HSE06's band edges weren't searched for again with the coupling, so its gap with that may really be narrower.", "If this is a halide perovskite, its gap with the coupling is far too narrow: in our tests by 0.5 eV with germanium, and in static cubic cells by 1.1 to 2.1 with tin and 1.5 with lead.", "Coordinates of k are in the reciprocal axes of the conventional cell."], "caution": "The crystal's structure or ground state is in some doubt; see the notes after the results.", "values": {"band_gap_eV": 2.57, "gap_type": "direct", "valence_top_at": "zone-boundary point k = (0.5, 0, 0)", "conduction_bottom_at": "zone-boundary point k = (0.5, 0, 0)", "least_direct_gap_eV": 2.57, "band_gap_with_spin_orbit_eV": 1.64, "least_direct_gap_with_spin_orbit_eV": 1.64}, "structure": {"cell": {"a": 10.097, "b": 8.972, "c": 8.88, "beta": 100.34}, "sites": [["N", "4e", 0.2829, 0.0763, 0.4768], ["H", "4e", 0.2064, 0.0097, 0.4215], ["H", "4e", 0.2507, 0.1854, 0.4734], ["H", "4e", 0.2497, 0.0579, 0.7033], ["H", "4e", 0.2617, 0.6973, 0.1034], ["H", "4e", 0.3624, 0.0737, 0.4187], ["H", "4e", 0.3881, 0.6671, 0.2667], ["H", "4e", 0.4189, 0.0928, 0.6832], ["H", "4e", 0.4555, 0.7241, 0.5426], ["Pb", "2a", 0, 0, 0], ["C", "4e", 0.3283, 0.029, 0.639], ["C", "4e", 0.3543, 0.6359, 0.1468], ["O", "4e", 0.4543, 0.6685, 0.0565], ["I", "4e", 0.0237, 0.6998, 0.8058], ["I", "4e", 0.3188, 0.0415, 0.0733]], "relaxed_in": "r²SCAN+rVV10", "starting_structure": "a measured one from the Crystallography Open Database"}, "ground_state": {"method": "r²SCAN+rVV10", "program": "dft", "energy_above_hull_meV_per_atom": 86, "band_gap_eV": 2.28, "band_gap_with_spin_orbit_eV": 1.39, "magnetic_order": "none"}, "notes_on_the_results": {"notes": ["The remaining notes are on the crystal's structure and ground state.", "The ground state's band edges weren't searched for again with spin–orbit coupling, so its gap with that may be too wide."]}, "run_times": {"this_property": ["HSE06 single point with band energies, 2 runs (58 atoms): 23 s (6 k-points, bands at 1 k-point) and 39 s (12 k-points, bands at 5 k-points) on 32 vCPUs (AMD EPYC).", "HSE06+SOC single point with band energies (58 atoms, 6 k-points, bands at 1 k-point): 1.7 min on 32 vCPUs (AMD EPYC).", "Together these used 86 vCPU-minutes."]}}